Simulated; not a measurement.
{"formula": "Ba3SnS5", "space_group": "I4/mcm", "property": "band gap", "method": {"name": "HSE06, without phonons or spin–orbit coupling, but for the values that name the coupling", "program": "dft", "known_error": "In our tests on 150 semiconductors to which it gave 1 to 4 eV, HSE06 missed the measured gap by 0.3 eV on average, and was up to about 1 eV too narrow in ionic ones."}, "notes": ["The change that spin–orbit coupling makes to the gap is from HSE06 made self-consistent with it.", "Coordinates of k are in the reciprocal axes of the conventional cell."], "structure": {"cell": {"a": 8.392, "c": 14.447}, "sites": [["Ba", "4a", 0, 0, 0.25], ["Ba", "8h", 0.1612, 0.6612, 0], ["Sn", "4b", 0, 0.5, 0.25], ["S", "4c", 0, 0, 0], ["S", "16l", 0.1548, 0.6548, 0.3527]], "relaxed_in": "r²SCAN+rVV10", "starting_structure": "a calculated one from the Materials Project"}, "values": {"band_gap_eV": 2.68, "gap_type": "direct", "valence_top_at": "zone-boundary point k = (0, 0, 1)", "conduction_bottom_at": "zone-boundary point k = (0, 0, 1)", "least_direct_gap_eV": 2.68, "band_gap_with_spin_orbit_eV": 2.69, "least_direct_gap_with_spin_orbit_eV": 2.69}, "ground_state": {"method": "r²SCAN+rVV10", "program": "dft", "energy_above_hull_meV_per_atom": 22, "band_gap_eV": 2.09, "band_gap_with_spin_orbit_eV": 2.1, "magnetic_order": "none"}, "run_times": {"this_property": ["HSE06 single point with band energies (18 atoms, 16 k-points, bands at 4 k-points): 63 s on 16 vCPUs (AMD EPYC).", "HSE06 single point (18 atoms, 2×2×2 k-mesh): 13 s on 16 vCPUs (AMD EPYC).", "HSE06+SOC single point (18 atoms, 2×2×2 k-mesh): 56 s on 16 vCPUs (AMD EPYC).", "Together these used 35 vCPU-minutes."]}}